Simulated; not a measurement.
{"formula": "MgB2O(OH)6", "space_group": "P4_2/n", "property": "band gap", "method": {"name": "HSE06, without phonons or spin–orbit coupling, but for the values that name the coupling", "program": "dft"}, "notes": ["The remaining notes are on the crystal's structure and ground state.", "A measured crystal that otherwise matches it is reported with a distortion to a lower symmetry, which the calculated one lacks."], "structure": {"origin_choice": 2, "cell": {"a": 7.59, "c": 8.16}, "sites": [["Mg", "4c", 0, 0, 0], ["H", "8g", 0.0569, 0.1209, 0.295], ["H", "8g", 0.1131, 0.1521, 0.5607], ["H", "8g", 0.115, 0.7132, 0.098], ["B", "8g", 0.1302, 0.6372, 0.8568], ["O", "4e", 0.75, 0.25, 0.2325], ["O", "8g", 0.0125, 0.4093, 0.2587], ["O", "8g", 0.0149, 0.2315, 0.5822], ["O", "8g", 0.0444, 0.7311, 0.9982]], "relaxed_in": "r²SCAN", "starting_structure": "a measured one from the Crystallography Open Database"}, "values": {"band_gap_eV": 7.6, "gap_type": "indirect", "valence_top_at": "A", "conduction_bottom_at": "Γ", "least_direct_gap_eV": 7.67, "least_direct_gap_at": "Γ", "band_gap_with_spin_orbit_eV": 7.6}, "ground_state": {"method": "r²SCAN", "program": "dft", "energy_above_hull_meV_per_atom": 0, "band_gap_eV": 6.34, "magnetic_order": "none"}, "notes_on_the_results": {"notes": ["Spin–orbit coupling doesn't change the gap in r²SCAN on this structure, and so is taken not to change HSE06's.", "The remaining notes are on the crystal's structure and ground state.", "The crystal's relaxation began in space group P4_2 with 64 atoms in the primitive cell, and ended within 0.03 Å of the higher symmetry of space group P4_2/n."], "on_the_method": {"known_error": "In our tests on 19 crystals other than halides to which it gave over 6 eV, HSE06 missed the measured gap, mostly an edge of absorption, by 0.65 eV on average, and was usually too narrow."}}, "run_times": {"this_property": ["HSE06 single point with band energies (64 atoms, 3×3×3 k-mesh, bands at 5 k-points): 49 s on 16 vCPUs (AMD EPYC).", "r²SCAN+SOC single point with band energies (64 atoms, 3×3×3 k-mesh, with a search for the band edges over many further k-points): 25 s on 16 vCPUs (AMD EPYC).", "Together these used 20 vCPU-minutes.", "Of these, the runs added for a study of the band edges with spin–orbit coupling (methods run: r²SCAN+SOC) used 6.7 vCPU-minutes.", "A calculation may also rest on runs that weren't added for it."]}}